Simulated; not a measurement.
{"formula": "Sr6In5Al", "space_group": "Cmmm", "property": "electric field gradients and quadrupole couplings", "method": {"name": "r²SCAN", "program": "dft", "known_error": "In our tests on 74 crystals, 83 quadrupole couplings of various elements lay typically 10% from the measured ones, and within 25% four times in five, though small ones can be far off."}, "notes": ["Spin–orbit coupling is left out, which can move the gradients at and beside In. In our tests it moved some heavy elements' by next to nothing, and Bi's in Bi₂Se₃ by over half."], "caution": "Some of these results are doubtful; see the notes after them.", "values": {"sites": null}, "structure": {"cell": {"a": 5.719, "b": 17.157, "c": 8.058}, "sites": [["Sr", "4k", 0, 0, 0.2531], ["Sr", "8n", 0, 0.3346, 0.2519], ["In", "2b", 0.5, 0, 0], ["In", "4i", 0, 0.1671, 0], ["In", "4j", 0, 0.1666, 0.5], ["Al", "2c", 0.5, 0, 0.5]], "relaxed_in": "r²SCAN", "starting_structure": "a calculated one from the Alexandria database"}, "ground_state": {"method": "r²SCAN", "program": "dft", "energy_above_hull_meV_per_atom": 50, "magnetic_order": "none"}, "notes_on_the_results": {"notes": ["The gradients are for atoms at rest. Vzz is the tensor's principal value of largest size, in 10²¹ V/m², and η its asymmetry. C_Q is the size of eQVzz/h, for ²⁷Al, which has spin 5/2 and Q = +146.6 mb (Stone, IAEA, INDC(NDS)-0833, 2021). A site's number counts its element's sites in the structure's order. None is given as a value, since a gradient at Al didn't settle.", "The gradient at Al didn't settle, since its Vzz of about +0.08 changes by 0.08 on a coarser mesh of k-points.", "Vzz at other sites: Sr1 −0.09, Sr2 +0.04, In1 −0.58, In2 −0.30, In3 +0.44. Vzz at Sr and In is unsure, since it changes much with the k-points.", "At another element's site that isn't called unsure, a coarser mesh of k-points may change the gradient by up to a quarter, or by 0.04 × 10²¹ V/m² where it is small.", "The remaining notes are on the crystal's structure and ground state.", "The crystal's relaxation began in space group P2/m with 12 atoms in the primitive cell, and ended within 0.03 Å of the higher symmetry of space group Cmmm."]}, "run_times": {"this_property": ["r²SCAN single point with electric field gradients, 2 runs (12 atoms): 17 s (216 k-points) and 21 s (480 k-points) on 16 vCPUs."]}}